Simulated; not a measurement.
{"formula": "BaCdAs2O7", "space_group": "P-1", "property": "electronic permittivity and Born charges", "method": {"name": "HSE06 perturbation theory, with the ions held, on the structure from r²SCAN", "program": "dft", "known_error": "In our tests of HSE06 on 19 crystals without moments, the electronic permittivity was typically 2% from the measured one, and at worst 35% too low."}, "notes": ["The indices and the reflectance, at normal incidence, hold well below the gap and above the vibrations, and the polarisability is by Clausius and Mossotti's relation. A single permittivity is a mean over directions, and the single index and the reflectance follow from the mean electronic permittivity. The principal indices are listed lowest first, and the birefringence is their spread.", "Tensors have x along a and y in the plane of a and b, and a Born tensor is that of the atom at its site's listed position, with a row for each direction of the field. An element's sites are numbered in the structure's order.", "The structure's stability wasn't tested in HSE06.", "The remaining notes are on the crystal's structure and ground state.", "The gap in r²SCAN is typically 20 to 30% too narrow, by our tests."], "caution": "Some of these results are doubtful; see the notes after them.", "values": {"electronic_permittivity": 3.11, "refractive_index": 1.76, "principal_refractive_indices": [1.744, 1.766, 1.777], "birefringence": 0.034, "reflectance_below_the_gap": 0.076, "electronic_polarisability_Å3_per_formula_unit": 15.9, "electronic_permittivity_tensor": [[3.16, -0.01, 0], [-0.01, 3.04, 0.01], [0, 0.01, 3.12]], "born_charges_e": [{"site": "Ba", "mean": 2.81, "tensor": [[2.54, -0.04, -0.05], [0.05, 2.87, 0.19], [-0.04, -0.02, 3.02]]}, {"site": "Cd", "mean": 2.5, "tensor": [[2.81, 0.03, 0.03], [0.1, 2.46, -0.16], [0, 0, 2.23]]}, {"site": "As1", "mean": 3.45, "tensor": [[3.58, -0.13, -0.04], [-0.22, 3.27, 0.28], [0.05, -0.1, 3.5]]}, {"site": "As2", "mean": 3.41, "tensor": [[3.63, 0, 0.04], [-0.16, 2.95, -0.17], [0.01, 0.24, 3.65]]}, {"site": "O1", "mean": -1.83, "tensor": [[-2.14, 0.53, 0.1], [0.47, -1.92, -0.02], [-0.01, 0.07, -1.42]]}, {"site": "O2", "mean": -1.82, "tensor": [[-2.16, 0.31, -0.15], [0.3, -1.83, -0.08], [-0.09, -0.13, -1.46]]}, {"site": "O3", "mean": -1.69, "tensor": [[-1.22, -0.03, -0.05], [-0.04, -2.12, -0.41], [-0.08, -0.49, -1.73]]}, {"site": "O4", "mean": -1.78, "tensor": [[-1.14, 0.03, 0.01], [0.04, -1.16, -0.08], [-0.01, -0.14, -3.03]]}, {"site": "O5", "mean": -1.71, "tensor": [[-1.55, -0.03, 0.01], [-0.04, -1.92, 0.39], [0.03, 0.55, -1.66]]}, {"site": "O6", "mean": -1.67, "tensor": [[-2.11, -0.25, 0.11], [-0.16, -1.34, 0.04], [0.06, 0, -1.55]]}, {"site": "O7", "mean": -1.69, "tensor": [[-2.25, -0.42, 0], [-0.32, -1.26, 0.01], [0.09, 0.03, -1.56]]}]}, "structure": {"cell": {"a": 5.832, "b": 7.311, "c": 7.751, "alpha": 100.27, "beta": 90.7, "gamma": 97.48}, "sites": [["Ba", "2i", 0.1994, 0.2748, 0.4309], ["Cd", "2i", 0.1862, 0.1647, 0.8979], ["As", "2i", 0.2898, 0.6691, 0.8994], ["As", "2i", 0.3152, 0.777, 0.3144], ["O", "2i", 0.0922, 0.819, 0.891], ["O", "2i", 0.0955, 0.9048, 0.3174], ["O", "2i", 0.2146, 0.4569, 0.7796], ["O", "2i", 0.2841, 0.6161, 0.1138], ["O", "2i", 0.2877, 0.6459, 0.4697], ["O", "2i", 0.4223, 0.098, 0.6757], ["O", "2i", 0.4416, 0.2284, 0.1249]], "relaxed_in": "r²SCAN", "starting_structure": "a calculated one from the Materials Project"}, "ground_state": {"method": "r²SCAN", "program": "dft", "energy_above_hull_meV_per_atom": 0, "magnetic_order": "none"}, "notes_on_the_results": {"notes": ["Those differ slightly, which adds to the error of any difference between the runs, and can by itself fail a check.", "The field's k-mesh was a little too coarse. So HSE06's response is corrected by two thirds of the change that r²SCAN shows from that mesh to a converged one, since HSE06's electronic permittivity changed by about that share in our tests. Uncorrected, the mean electronic permittivity is 3.08."]}, "run_times": {"this_property": ["HSE06 single point (22 atoms, 8 k-points): 19 s on 16 vCPUs (Intel Xeon).", "HSE06 DFPT permittivity and Born charges with their ground state (22 atoms, 8 k-points): 8.3 min on 16 vCPUs (Intel Xeon).", "r²SCAN DFPT permittivity and Born charges with their ground state (22 atoms, 8 k-points): 1.7 min on 16 vCPUs (Intel Xeon).", "r²SCAN DFPT permittivity and Born charges with their ground state (22 atoms, 36 k-points, further k-points of its own for the field's response): 30 s on 16 vCPUs (AMD EPYC).", "Together these used 2.9 vCPU-hours."]}}